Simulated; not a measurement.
{"material": "amorphous Ta₅₇Bi₄₃ oxide", "nominal_atomic_percent": {"Bi": 14.01, "O": 67.43, "Ta": 18.57}, "how_its_cells_were_made": "The learned potential PET-MAD-S 1.6 cooled 6 melts of about 98 atoms (starting temperature 4200 to 4500 K) at 92 to 99 K/ps, with its pressure corrected to DFT's, to 45% of their starting temperature, and then to 300 K in a few ps. VASP, in r²SCAN+rVV10 without spin, then relaxed each glass's atoms and volume at 0 K. Springs kept the hot anions from pairing. So fast a quench leaves more disorder than a real glass has, and the composition may really crystallise or unmix.", "cell": "Number 3 of 6. One cell's values scatter about the glass's.", "atoms_in_the_cell": {"Bi": 13, "O": 67, "Ta": 19}, "structure": {"method": "A learned potential's quench, last relaxed in r²SCAN+rVV10 by our DFT code.", "cubic_cell_side_angstrom": 11.267, "positions_angstrom": {"Bi": [[10.47, 4.28, 7.02], [9.05, 9.89, 2.94], [7.6, 2.03, 5.28], [6.91, 9.53, 10.07], [1.0, 5.0, 9.81], [4.13, 3.92, 10.74], [2.92, 5.19, 4.88], [5.27, 3.32, 2.59], [10.44, 1.49, 10.71], [3.5, 0.34, 0.32], [1.91, 8.21, 6.89], [9.41, 4.57, 2.57], [1.37, 1.63, 8.08]], "O": [[5.95, 9.5, 7.95], [5.3, 1.65, 4.08], [8.66, 5.94, 6.82], [1.5, 9.19, 2.3], [0.75, 5.48, 7.8], [4.09, 9.77, 10.12], [3.67, 5.87, 9.68], [10.75, 5.51, 5.31], [5.53, 1.56, 6.75], [3.31, 7.6, 0.64], [10.66, 11.25, 8.92], [8.13, 0.64, 7.13], [0.02, 11.23, 3.71], [3.76, 7.52, 5.67], [5.67, 7.59, 10.33], [7.75, 3.3, 3.14], [2.16, 10.2, 8.12], [1.73, 9.43, 5.13], [8.49, 9.64, 8.68], [1.21, 3.14, 0.58], [5.96, 0.31, 9.2], [5.19, 4.63, 6.99], [7.1, 9.33, 2.36], [7.11, 5.63, 9.3], [8.53, 5.76, 0.96], [10.99, 7.75, 4.23], [3.88, 8.37, 8.01], [3.63, 1.1, 8.42], [9.67, 2.58, 5.06], [6.08, 4.48, 0.15], [10.11, 8.31, 1.81], [6.01, 9.39, 4.94], [8.15, 7.75, 10.85], [8.42, 1.7, 9.81], [9.15, 8.85, 5.97], [6.34, 6.96, 6.72], [3.8, 2.36, 1.32], [3.83, 10.84, 3.86], [10.64, 0.27, 6.24], [2.07, 0.9, 4.94], [6.42, 1.78, 1.25], [2.05, 0.64, 2.05], [7.64, 3.43, 7.43], [4.87, 10.58, 1.46], [3.63, 5.0, 1.24], [4.64, 5.57, 3.78], [0.34, 2.59, 3.28], [4.31, 8.32, 3.03], [0.74, 2.77, 6.3], [11.08, 9.09, 7.77], [8.02, 0.67, 3.63], [5.85, 6.69, 1.54], [0.03, 2.97, 9.29], [2.74, 3.44, 8.47], [2.15, 6.52, 3.19], [10.73, 8.77, 10.57], [8.96, 0.03, 1.24], [5.68, 2.93, 9.04], [3.47, 2.7, 5.92], [0.1, 6.3, 1.26], [10.37, 5.96, 10.07], [8.46, 6.49, 3.94], [4.15, 10.53, 6.39], [1.33, 11.11, 10.62], [9.36, 2.84, 1.13], [2.91, 3.59, 3.43], [1.81, 8.08, 9.64]], "Ta": [[9.59, 10.21, 7.31], [8.09, 1.62, 1.91], [6.98, 5.28, 7.54], [4.08, 0.94, 5.32], [4.37, 3.01, 7.6], [0.6, 7.57, 2.62], [9.94, 7.24, 0.08], [5.25, 8.41, 6.39], [11.25, 1.55, 4.95], [4.05, 6.57, 2.17], [7.14, 1.65, 8.51], [4.26, 10.55, 8.37], [1.88, 2.57, 2.17], [6.85, 6.2, 0.0], [5.41, 9.74, 3.07], [9.48, 6.97, 5.32], [0.7, 9.77, 9.49], [1.82, 10.54, 3.69], [3.66, 7.69, 10.07]]}}, "density": {"method": "The volume that VASP's r²SCAN+rVV10 gave after the learned potential's quench.", "known_error": "It was 4% from the measured density (root mean square) in 45 oxide glasses and dense films.", "g_per_cm3": 8.39}, "thermal_conductivity": {"method": "Calculated by the harmonic theory of Allen and Feldman, in r²SCAN+rVV10 without spin, by our plane-wave PAW DFT code. That relaxed the cell's atoms again at its volume, to 0.003 eV/Å, and found its force constants by perturbation theory, at 500 eV and Γ. They were interpolated to 4×4×4 wavevectors, with the long-ranged forces of the Born charges. A mode's diffusivity sums its couplings to the others by the heat flux, and we gave that sum's delta function a Gaussian's standard deviation of 0.98 meV, which is four spacings of the lower half of the modes. The modes have Bose–Einstein statistics, and the structure is frozen at every temperature. Anharmonicity, the long free paths of sound waves, any electrons' heat and a film's interfaces are left out.", "known_error": "It usually reads low, and it failed its check on films. For about 55 bulk oxide glasses at room temperature, it gave a median 0.8 of the measured value, and 0.65 to 1.1 for eight in ten. About a quarter of those were measured as diffusivities, which we multiplied by our own heat capacities. For 19 oxide and nitride films the median was 0.8 too, but that range was 0.5 to 1.6, and it predicted the changes between one laboratory's films no better than assuming none. In–Zn and In–Ga–Zn oxides read 0.45 to 0.75, and no oxide of Hf or Zr could be checked. Other temperatures are nearly unchecked, and the cold values can be much lower still, as Si₃N₄'s was at 100 K.", "at_300_k_w_per_m_k": 0.628, "along_x_y_and_z_at_300_k_w_per_m_k": [0.598, 0.664, 0.624], "by_temperature_w_per_m_k": {"100 K": 0.331, "150 K": 0.443, "200 K": 0.525, "250 K": 0.585, "300 K": 0.628, "400 K": 0.683, "500 K": 0.715, "600 K": 0.733}}, "dielectric_response": {"method": "Perturbation theory in r²SCAN+rVV10 by our DFT code, on a shifted 2×2×2 mesh, with the ions' part from the harmonic modes at Γ. One soft mode can dominate that part in a cell.", "known_error": "These weren't themselves checked against measurements. In 356 oxide cells both constants were a median 2% above those of a method in VASP, whose static constant erred by about 25% against measured oxides. That one was 1.6 to 1.8 times too high for five of nine films with much La or Zr, and only 0.4 to 0.6 of the four highest measured constants, those of Nb₂O₅, SrTa₂O₆, LaLuO₃ and a bismuth borate.", "electronic_dielectric_constant": 4.87, "static_dielectric_constant": 33.3, "mean_born_charges_e": {"Bi": 4.55, "O": -2.62, "Ta": 6.13}}, "run_times": ["r²SCAN+rVV10 relaxation, perturbation theory with a field and Allen–Feldman sums in our DFT code (99 atoms): 599 s on 16 vCPUs (AMD EPYC)."]}